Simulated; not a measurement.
{"formula": "Zr6Co2N", "space_group": "P2_1/c", "property": "orbital make-up of the electronic states", "method": {"name": "r²SCAN, with Löwdin's projections of the states", "program": "our DFT code", "known_error": "In our tests on 61 crystals, our DFT code and VASP agreed within 0.05 eV on a centre and 1 point on a share nine times in ten, but another choice of orbitals often changes a share by 10 to 60% of itself, and typically moves a centre by 0.1 eV, or by 0.3 for an early metal's d and 0.7 for a metal's p."}, "notes": ["Our DFT code projects the states on free atoms' orbitals, made orthogonal by Löwdin's method, and our own script averages over energy, so counts and shares are approximate.", "A shell's centre is the mean energy of the middle 80% of its filled states, over all its element's atoms, and its marks are the means around their 10% and 90% points. Its count includes its share of the bonds, so a formally empty shell has one too.", "What a shell has below the lowest energy that is counted, as in the 2s bands of N, O and F, is left out, so its count can be short.", "Energies are from the Fermi level, and states are counted down to −12 eV. A shell may have gaps between its marks, so its centre is a mean and needn't be a level. Weight in a distant band can pull a mark far out, and the centre too.", "Densities of states are of both spins, and are converged to about 5%, except beside narrow peaks and in dips. Those at the Fermi level are averaged over about 0.1 eV, so beside a steep edge they take in its tail.", "The rest of the states lies in shells that aren't named, such as most elements' outer s, or in no orbital, as between the atoms. Most metals' empty p shells aren't projected on, so their neighbours' counts and shares take in part of that weight."], "structure": {"cell": {"a": 5.805, "b": 6.263, "c": 10.528, "beta": 121.9}, "sites": [["Zr", "4e", 0.1014, 0.0318, 0.2414], ["Zr", "4e", 0.2419, 0.685, 0.0624], ["Zr", "4e", 0.3784, 0.1822, 0.0659], ["Co", "4e", 0.3146, 0.1026, 0.7559], ["N", "2a", 0, 0, 0]], "relaxed_in": "r²SCAN", "starting_structure": "a calculated one from the Alexandria database"}, "values": {"filled_shells": {"Zr 4d": {"electrons_per_atom": 3.0, "centre_eV": -1.9, "lower_mark_eV": -4.3, "upper_mark_eV": -0.3}, "Co 3d": {"electrons_per_atom": 7.9, "centre_eV": -2.02, "lower_mark_eV": -2.8, "upper_mark_eV": -0.9}, "N 2p": {"electrons_per_atom": 4.1, "centre_eV": -4.83, "lower_mark_eV": -5.4, "upper_mark_eV": -2.5}}, "states_at_the_fermi_level_per_eV_per_atom": 0.75, "mean_states_per_eV_per_atom_in_ranges_from_the_fermi_level": {"−1.5 to 0 eV": 0.88, "−0.3 to 0 eV": 0.82, "0 to 0.3 eV": 0.81, "0 to 1.5 eV": 0.89}, "shares_at_the_fermi_level_percent": {"Zr 4d": 65, "Co 3d": 18, "N 2p": 1, "the rest": 16}, "states_at_the_fermi_level_per_eV_per_atom_of_its_element": {"Zr 4d": 0.73, "Co 3d": 0.6, "N 2p": 0.053}}, "ground_state": {"method": "r²SCAN", "program": "our DFT code", "energy_above_hull_meV_per_atom": 39, "magnetic_order": "none"}, "notes_on_the_results": {"notes": ["Within 1.5 eV of the Fermi level the density of states, per eV and atom and averaged over about 0.1 eV, is highest (1.18) at +1.00 eV. Within 1.5 eV of the Fermi level it is lowest (0.66) at +0.50 eV."]}, "run_times": {"this_property": ["Our DFT code, r²SCAN single point with density of states (18 atoms, 144 k-points, 1,056-point k-mesh for the density of states): 57 s on 16 vCPUs (AMD EPYC)."]}}